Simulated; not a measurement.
{"formula": "Ba2AgBi2", "space_group": "C2/m", "property": "band gap", "method": {"name": "HSE06, without phonons or spin–orbit coupling, but for the values that name the coupling", "program": "dft", "known_error": "In our tests HSE06 closed several narrow gaps, of up to 0.3 eV, and an optical one of 0.75 eV. A zero can also be false where the real crystal has a lower symmetry."}, "values": {"band_gap_eV": 0.0, "band_gap_with_spin_orbit_eV": 0.0}, "structure": {"cell": {"a": 12.767, "b": 4.896, "c": 12.605, "beta": 112.25}, "sites": [["Ba", "4i", 0.0764, 0, 0.4026], ["Ba", "4i", 0.3124, 0, 0.8527], ["Ag", "4i", 0.4156, 0, 0.184], ["Bi", "4i", 0.0587, 0, 0.9157], ["Bi", "4i", 0.3359, 0, 0.3633]], "relaxed_in": "r²SCAN+rVV10", "starting_structure": "a calculated one from the Alexandria database"}, "ground_state": {"method": "r²SCAN+rVV10", "program": "dft", "energy_above_hull_meV_per_atom": 62, "band_gap_eV": 0.0, "band_gap_with_spin_orbit_eV": 0.0, "magnetic_order": "none"}, "notes_on_the_results": {"notes": ["The valence and conduction bands overlap, by at least 0.13 eV.", "When HSE06 is made self-consistent with spin–orbit coupling, any gap is still under 0.05 eV.", "The remaining notes are on the crystal's structure and ground state.", "Spin–orbit coupling takes the ground state's density of states at the Fermi level from 0.05 to 0.08 per eV per atom."]}, "run_times": {"this_property": ["HSE06 single point with band energies (10 atoms, 54 k-points, bands at 5 k-points): 23 s on 32 vCPUs (AMD EPYC).", "HSE06+SOC single point with band energies (10 atoms, 54 k-points, bands at 2 k-points): 5.5 min on 16 vCPUs (AMD EPYC).", "Together these used 1.7 vCPU-hours."]}}